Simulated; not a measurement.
{"material": "amorphous In₀.₉Hf₀.₁O₁.₅₅ on 4H-SiC", "family": "amorphous insulators on GaN and silicon carbide", "design": {"channel": "4H-SiC", "host": "In", "guest": "Hf", "share": 0.1, "nitrogen": 0}, "what": "band alignment of amorphous In₀.₉Hf₀.₁O₁.₅₅ on 4H-SiC(0001)", "method": "The line-up is the mean of 10 stacks in r²SCAN, and the insulator's edges are the median of 6 vibrating cells in dielectric-dependent PBE0. All were quenched with the learned potential PET-MAD. The channel's edges are HSE06's, with spin–orbit coupling. The code is our DFT code, but for the channel's lattice and spin–orbit shift and the permittivity, which are VASP's. The interfaces are abrupt, with no interlayer. A stack has a gap if r²SCAN gives it over 0.3 eV at its one k-point. The others are averaged in, and the barriers are unsound if they are the majority. The optical permittivity is from r²SCAN in VASP.", "check_against_measurements": {"summary": "Barriers for holes were compared with 18 photoemission values from three groups, mostly of simple oxides on GaN. A change of insulator within one group's values was 0.63 eV off, against 1.03 eV for predicting no change, but among the metal oxides alone it was hardly better than predicting no change. Barriers for electrons failed the same check (1.6 eV off, no better than no change), and oxynitrides, the interface's own dipole and the other properties are unchecked.", "properties": {"barrier for holes": {"bar": "missed, with an error in a change of 0.63 eV, where 0.5 was allowed and predicting no change gives 1.03", "least_change_taken_as_resolved": "0.65 eV"}}, "failed": {"barrier for electrons": "an error in a change of 1.63 eV, against a bar of 0.50 and 1.60 for predicting no change"}}, "known_limit": "Against 12 measured cases on GaN and SiC, ten of this method's conduction edges were within about 0.8 eV, as often high as low. MgO's was about 3 eV too low, and that of an oxide of Al and Ti 1.5 eV too high. So a change in the barrier for electrons between insulators was no better than predicting none.", "caveats": ["By our own rule, a cell is partly crystallised if its cations' strongest Bragg peak is over half a perfect crystal's. Glassy ones have 0.15 to 0.4 of it, and some lie between.", "The hybrid's gaps of these glasses can miss those of real films by about 2 eV either way. Silica's is 9.9 eV against a measured 8.9 (Afanas'ev and Stesmans, 2000), and MgO's barriers on GaN are 2.3 eV for holes and 0.1 for electrons, against a measured 1.2 and 2.8 (Supardan and colleagues, 2019)."], "percent_of_stacks_with_a_gap": 40.0, "channel_gap_ev": 3.137, "values": {"electron_barrier_ev": null, "hole_barrier_ev": null, "insulator_gap_ev": 3.019, "density_g_cm3": 6.867, "optical_permittivity": 4.337}, "standard_errors_of_sampling": {"electron_barrier_ev": 0.063, "hole_barrier_ev": 0.069, "insulator_gap_ev": 0.057, "density_g_cm3": 0.039, "optical_permittivity": 0.032}, "partly_crystallised_but_counted_with_the_rest": {"stacks": "1 of 10", "cells_of_the_glass": "0 of 6"}, "definitions": "The barrier for holes is the channel's valence edge less the insulator's, and that for electrons is the insulator's conduction edge less the channel's. By our own rule, the glass's valence edge passes over one filled level for every 20 anions, which in oxides usually puts it 0.2 to 0.7 eV under the highest, and with nitrogen can put it further. Its conduction edge passes over up to as many empty levels that are spread over fewer than ten atoms.", "notes_on_the_results": {"why_null": "Most of this design's stacks have no gap, so charge can cross their interfaces and pin the line-up. The mean barriers are left null, as are those of each stack with no gap."}, "run_times": ["r²SCAN and HSE06 on the channel's crystal in our DFT code (8 atoms): 8 s on 16 vCPUs (Intel Xeon).", "melt, quench and vibrations of the glass with PET-MAD, 6 runs (115 atoms): 1,716 to 1,802 s each on 4 vCPUs (AMD EPYC).", "r²SCAN relaxation of the glass in our DFT code, 6 runs (115 atoms): 236 to 539 s each on 16 vCPUs (AMD EPYC, Intel Xeon).", "levels of the glass in our DFT code, once with HSE06 and twice with dielectric-dependent PBE0, 6 runs (115 atoms): 492 to 1,246 s each on 16 vCPUs (AMD EPYC, Intel Xeon).", "melt and quench of the insulator on the channel with PET-MAD, 10 runs (287 atoms): 749 to 1,466 s each on 16 vCPUs (AMD EPYC, Intel Xeon).", "r²SCAN relaxation of the stack in our DFT code, 10 runs (383 atoms): 252 to 558 s each on 16 vCPUs (AMD EPYC, Intel Xeon)."]}